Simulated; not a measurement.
{"formula": "AcRh(BO3)2", "space_group": "R-3", "property": "refractive index and optical absorption", "method": {"name": "r²SCAN by independent particles, moved to HSE06's gap, without excitons, local fields, phonons or spin–orbit coupling", "program": "dft", "known_error": "In our tests on 54 crystals with direct gaps over 1.2 eV, it missed the refractive index measured below the gap by 3% on average, while Abbe numbers were about a quarter too high, and absorption near the edge was often only half the measured."}, "notes": ["If this gap lies between the filled and the empty d levels of Rh, excitations within that shell can absorb light far below it.", "The onsets share the error of HSE06's gap. In our tests on 13 compounds of Ru, Rh or Os without moments, to which it gave under 2.3 eV, HSE06's gap was always wider than the measured one, by 0.35 eV on average.", "Coordinates of k are in the reciprocal axes of the conventional cell.", "The remaining notes are on the crystal's structure and ground state.", "In our tests on compounds of Rh, Ir, Pd, Pt or Au with oxygen or a halogen, the gap in r²SCAN was typically 30 to 50% narrower than HSE06's, which may itself be too wide."], "structure": {"cell": {"a": 4.952, "c": 16.695}, "sites": [["Rh", "3a", 0, 0, 0], ["Ac", "3b", 0, 0, 0.5], ["B", "6c", 0, 0, 0.2668], ["O", "18f", 0.0346, 0.4175, 0.4053]], "relaxed_in": "r²SCAN", "starting_structure": "a calculated one from the Alexandria database"}, "values": {"refractive_index_at_long_wavelengths": 1.95, "electronic_permittivity": 3.81, "refractive_index_at_589_nm": 2.0, "refractive_index_at_589_nm_by_polarisation": {"across c": 2.05, "along c": 1.89}, "birefringence_at_long_wavelengths": 0.131, "birefringence_at_589_nm": 0.153, "abbe_number": 28, "onset_of_direct_absorption_at_1_per_μm_eV": 4.03, "onset_above_band_gap_eV": 0.24, "onset_of_direct_absorption_at_10_per_μm_eV": 4.25, "direct_absorption_at_589_nm_per_μm": 0, "efficiency_of_an_ideal_solar_cell_0.5_μm_thick_by_direct_absorption_percent": 0.0}, "ground_state": {"method": "r²SCAN", "program": "dft", "energy_above_hull_meV_per_atom": 50, "magnetic_order": "none"}, "notes_on_the_results": {"notes": ["Every transition is moved up by 1.60 eV, which makes the least direct gap 4.00 eV, as in HSE06. The band gap in HSE06 is 3.80 eV, and without phonons nothing is absorbed between the two.", "The transition across r²SCAN's least direct gap, at the zone-boundary point k = (0, 0.5, 1), is forbidden or nearly so: its Kane energy 2|p|²/m is under 0.01 eV. The first transition at that point whose mean Kane energy is 1 eV or more lies 2.29 eV higher.", "Up to 11 eV, the mean ε₂, smoothed by 0.1 eV, has peaks of 2.4 at 4.4 eV, 4.1 at 6.4 eV, 4.0 at 7.5 eV and 3.9 at 10.5 eV."]}, "run_times": {"this_property": ["HSE06 single point with band energies (10 atoms, 81 k-points, bands at 3 k-points): 21 s on 16 vCPUs (Intel Xeon).", "r²SCAN single point with independent-particle optics, 2 runs (10 atoms, 196 k-points): 18 s (1 k-point for the optics, 32 empty bands) and 3.6 min (45 empty bands, k·p interpolation between the k-points) on 4 vCPUs (Intel Xeon).", "Together these used 21 vCPU-minutes."]}}